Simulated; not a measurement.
{"formula": "MnF2", "space_group": "P4_2/mnm", "property": "the electronic and static permittivities, Born charges and optical vibrations at Γ", "method": {"name": "the dielectric response, starting from the crystal as relaxed in PBE+U (U = 3.9 eV on Mn)", "program": "our DFT code", "run_in": "PBE+U", "as_run": ["Our DFT code calculated the response to a field and the vibrations at Γ by perturbation theory in PBE+U, for the relaxed crystal, in its magnetic order."], "by_quantity": ["birefringence: PBE+U, of the electrons alone, at long wavelengths; in size", "refractive index: PBE+U, of the electrons alone, at long wavelengths"], "in_general": "Perturbation theory gives the electronic permittivity and, except in most magnets, the Born charges. Where it can't take the ground state's functional, another stands in. Harmonic vibrations give the ions' part. Against measurements, r²SCAN's electronic permittivity was typically 5% off (HSE06's 2%), at worst 31% high or 66% low, and the top frequency 3%. Across 120 crystals, r²SCAN's static permittivity was typically 4% off below 20, and 21% above. Our DFT code gives the electrons' response and force constants. A repeat uses VASP. Our own scripts take slopes where runs give only forces or Berry phases, impose symmetry and sum rules, find the modes, and apply Gonze and Lee's formulas."}, "notes": ["Our DFT code calculated the response to a field and the vibrations at Γ by perturbation theory in PBE+U, for the relaxed crystal, in its magnetic order."], "values": {"electronic_permittivity": 2.41, "static_permittivity": 8.0, "refractive_index": 1.551, "birefringence": 0.034, "lowest_optical_vibration_at_Γ_in_cm⁻¹": 66, "highest_vibration_at_Γ_without_the_longitudinal_shift_in_cm⁻¹": 443, "highest_vibration_at_Γ_with_the_longitudinal_shift_in_cm⁻¹": 456}, "structure": {"cell": {"a": 4.986, "c": 3.364}, "sites": [["Mn", "2a", 0, 0, 0], ["F", "4f", 0.3054, 0.3054, 0]], "relaxed_in": "PBE+U (U = 3.9 eV on Mn)", "starting_structure": "a measured one from the Crystallography Open Database"}, "notes_on_the_results": {"notes": ["Electronic permittivity ε∞, with the ions held: 2.37 in the plane of a and b and 2.48 along c, with a mean of 2.41. Well below the gap and above the vibrations, the mean gives a refractive index of 1.551, and the birefringence is 0.034, with the higher index for a field along c.", "Born charges in e, as means over directions: Mn +2.35 (principal values +2.09, +2.43 and +2.52), F −1.17 (principal values −1.56, −1.26 and −0.70).", "Static permittivity, with the ions free and the cell held: 8.30 in the plane of a and b and 7.41 along c, with a mean of 8.00. Of the 5.60 that the ions add to the mean, 2.55 comes from the vibration at 151 cm⁻¹ (kinetic energy 73% F and 27% Mn), 1.64 from that at 260 cm⁻¹ (59% F and 41% Mn) and 1.23 from that at 320 cm⁻¹ (83% F and 17% Mn). The polar vibrations' mean frequency, weighted by what each adds and taken over inverse squares, is 193 cm⁻¹.", "Optical vibrations at Γ, without the longitudinal shift, in cm⁻¹: 66, 115, 151* (×2), 215, 219 (×2), 237* (×2), 260*, 297, 304, 320* (×2), 443. Those marked * are infrared-active. The lowest one's kinetic energy is 100% F, and the highest one's 100% F. With the field that a long polar wave brings, the highest frequency in any direction is 456 cm⁻¹, and that vibration's kinetic energy is 69% F and 31% Mn."]}, "run_times": {"this_calculation": ["Our DFT code, PBE+U DFPT Γ-point phonons, permittivity and Born charges with their ground state (6 atoms, 175 k-points, spin-polarised): 50 s on 16 vCPUs (Intel Xeon)."]}}